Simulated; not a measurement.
{"formula": "K2Mn2C12O12·2H2O", "space_group": "P2_1/c", "property": "orbital make-up of the electronic states", "method": {"name": "r²SCAN+rVV10, with Löwdin's projections of the states", "program": "our DFT code", "known_error": "In our tests on 61 crystals, our DFT code and VASP agreed within 0.05 eV on a centre and 1 point on a share nine times in ten, but another choice of orbitals often changes a share by 10 to 60% of itself, and typically moves a centre by 0.1 eV, or by 0.3 for an early metal's d and 0.7 for a metal's p."}, "notes": ["Our DFT code projects the states on free atoms' orbitals, made orthogonal by Löwdin's method, and our own script averages over energy, so counts and shares are approximate.", "A shell's centre is the mean energy of the middle 80% of its filled states, over all its element's atoms, and its marks are the means around their 10% and 90% points. Its count includes its share of the bonds, so a formally empty shell has one too.", "Energies are from the valence-band top, and states are counted down to −12 eV, or −17 for K 3p. A shell may have gaps between its marks, so its centre is a mean and needn't be a level. Weight in a distant band can pull a mark far out, and the centre too.", "The shares of the highest filled and the lowest empty state are means over any states that are degenerate with them. Those within 0.3 eV can differ, since a flatter band nearby can outweigh that state.", "The rest of the states lies in shells that aren't named, such as most elements' outer s, or in no orbital, as between the atoms. Most metals' empty p shells aren't projected on, so their neighbours' counts and shares take in part of that weight.", "The remaining notes are on the crystal's structure and ground state.", "Without a U, the gap in r²SCAN+rVV10 of a compound with moments on an open d shell can be several times too narrow.", "r²SCAN+rVV10 can choose the wrong magnetic order, or give one to a crystal that really has none."], "caution": "Some of these results are doubtful; see the notes after them.", "structure": {"cell": {"a": 8.35, "b": 10.812, "c": 9.304, "beta": 118.47}, "sites": [["K", "4e", 0.1154, 0.1747, 0.1237], ["Mn", "4e", 0.4162, 0.5966, 0.6825], ["H", "4e", 0.4156, 0.2478, 0.0244], ["H", "4e", 0.3719, 0.1134, 0.4795], ["C", "4e", 0.0531, 0.5618, 0.9001], ["C", "4e", 0.1166, 0.6166, 0.7874], ["C", "4e", 0.121, 0.0107, 0.6684], ["C", "4e", 0.173, 0.5537, 0.0675], ["C", "4e", 0.2438, 0.0313, 0.8487], ["C", "4e", 0.3444, 0.6287, 0.1328], ["O", "4e", 0.0359, 0.7066, 0.7003], ["O", "4e", 0.2477, 0.5555, 0.7876], ["O", "4e", 0.2047, 0.5222, 0.4478], ["O", "4e", 0.3244, 0.7346, 0.0703], ["O", "4e", 0.373, 0.1073, 0.8872], ["O", "4e", 0.3877, 0.1744, 0.5617], ["O", "4e", 0.4937, 0.5873, 0.2424]], "relaxed_in": "r²SCAN+rVV10", "starting_structure": "a calculated one from the Materials Cloud three-dimensional crystals database, as copied in the data set Massive Atomic Diversity"}, "values": {"filled_shells": {"K 3p": {"electrons_per_atom": 6.0, "centre_eV": -13.24, "lower_mark_eV": -13.3, "upper_mark_eV": -13.2}, "Mn 3d": {"electrons_per_atom": 5.2, "centre_eV": -1.8, "lower_mark_eV": -5.0, "upper_mark_eV": -0.2}, "H 1s": {"electrons_per_atom": 0.4, "centre_eV": -9.24, "lower_mark_eV": -9.9, "upper_mark_eV": -6.1}, "C 2p": {"electrons_per_atom": 2.1, "centre_eV": -6.67, "lower_mark_eV": -10.4, "upper_mark_eV": -2.5}, "O 2p": {"electrons_per_atom": 4.8, "centre_eV": -5.08, "lower_mark_eV": -9.0, "upper_mark_eV": -2.4}}, "shares_within_0.3_eV_of_the_valence_band_top_percent": {"Mn 3d": 63, "O 2p": 27, "C 2p": 5, "the rest": 5}, "shares_within_0.3_eV_of_the_conduction_band_bottom_percent": {"C 2p": 72, "O 2p": 21, "Mn 3d": 2, "the rest": 4}, "shares_of_the_highest_filled_state_percent": {"Mn 3d": 61, "O 2p": 29, "C 2p": 5, "the rest": 4}, "shares_of_the_lowest_empty_state_percent": {"C 2p": 71, "O 2p": 21, "Mn 3d": 4, "the rest": 5}}, "ground_state": {"method": "r²SCAN+rVV10", "program": "our DFT code", "energy_above_hull_meV_per_atom": 127, "magnetic_order": "antiferromagnetic"}, "notes_on_the_results": {"notes": ["What a shell has below the lowest energy that is counted, as in the 2s bands of N, O and F, is left out, so its count can be short. That limit may run through a band here, so the marks and centres of C 2p may depend on it.", "The highest energy at which K 3p holds most of the states is −13.15 eV, with no empty range between that and the next filled states.", "The remaining notes are on the crystal's structure and ground state.", "The crystal's relaxation moved far from the starting structure."]}, "run_times": {"this_property": ["Our DFT code, r²SCAN+rVV10 single point with density of states (68 atoms, 36 k-points, 280-point k-mesh for the density of states, spin-polarised): 19 min on 16 vCPUs (Intel Xeon)."]}}